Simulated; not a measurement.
{"film": "amorphous In–Ga–Zn oxide (In:Ga:Zn = 4:1:1)", "atoms_in_a_cell": {"In": 48, "Ga": 12, "Zn": 12, "O": 102}, "method": "Plane-wave PAW calculations in our DFT code, on periodic amorphous cells of about 72 metal atoms, which a learned potential quenched and r²SCAN relaxed. The other methods are single points there, and the nuclei are at rest. DD-PBE0 has 1/ε∞ of exact exchange, and HISS is a double range-separated hybrid. DD-RSH-CAM has Thomas and Fermi's range here, counting the d shells, which isn't fitted to ε(q) as the published method's is. In the gaps that share is 0.257 and that range 1.28 Å⁻¹, while for ε∞ DD-PBE0's share is 1.11 over r²SCAN's ε∞ of the cell. The structures are from the one k-point (¼, ¼, ¼), and the levels and masses from a 2×2×2 mesh that includes Γ. Permittivities are by perturbation theory, with the field on a shifted 2×2×2 mesh. The middle of the smooth cutoff is at 540 eV, or 510 in the hybrids and 570 in TASK, and the ageing's trials were at 330.", "film's_making": "The film is modelled by 7 cubic, periodic and stoichiometric cells of 174 atoms, with no surface and no hydrogen of their own. A learned potential cooled each from a melt, at 10 K/ps from 1,900 to 700 K, at no pressure. 1 more of this film's cells was dropped for beginning to crystallise. r²SCAN relaxed the cells to zero pressure, though a cube keeps a shear stress of about 1 GPa, and aged them: it put a vacancy (neutral, and +2) or a proton at each O, or a hydride beside each metal atom, relaxed, undid that and relaxed again, and kept any form that was over 0.04 eV lower with no O–O or metal–metal bond. A wider search can still find lower ones. A sputtered or ALD film isn't made so, and its structure may differ.", "definitions": "The gap is from the highest filled level to the lowest empty one. The former is a localised tail state, so it isn't a Tauc gap. An edge's zero is the electrostatic potential within 0.5 Å of the O nuclei, less the free atom's, as a mean. It depends on the PAW datasets, so only changes between films in one method mean anything. Those aren't band offsets, since the zero moves with O's neighbours, as a core level does. The mass is the mean of three at the conduction band's minimum, with no carriers. The ions' part is harmonic and at fixed strain, and one soft mode can raise it greatly, so a film's is its cells' median. A metal atom is bonded to each O within 2.65 Å for In, 2.4 for Ga and 2.5 for Zn. The number of atoms that a state is spread over is the inverse of the sum of their shares' squares. Bragg strength is the mean of the three largest |⟨exp(ik·r)⟩|², and crystal-like atoms are counted by Steinhardt's q₆, each for the more ordered of the cations and the anions. A cell that passed 0.35 or 25% was dropped.", "known_errors": "In one cell of InGaZnO₄, Γ alone gave gaps within 0.05 eV (1.1%) of this mesh's in r²SCAN, TASK, HSE06, PBE0, DD-RSH-CAM and G₀W₀, and finer meshes raised r²SCAN's ε∞ by 0.4%. G₀W₀'s gap there, at Γ, was 21% wider from HSE06 than from r²SCAN. Before any ageing, eight cells of InGaZnO₄ that were three times as large had mean gaps at Γ 11 ± 4% narrower in r²SCAN and 7 ± 2% in HSE06 than eight of this size (with standard errors). So the gap isn't converged in size, probably since a larger cell holds a deeper tail state. In r²SCAN those cells were 1.3 ± 0.8% denser, and their mean bonds 0.1 to 0.2% longer. For ten cells drawn at random across the films, r²SCAN in VASP (at 600 eV, with its own PAW datasets) gave gaps at Γ 1.2 to 2.7% narrower than our DFT code's, and pressures of 0.8 to 1.1 GPa, which our DFT code's stiffnesses turn into 0.8 to 1.2% more volume. With harder datasets, at 750 eV and Γ alone, one of them had −0.6 GPa.", "lab_check": "Against measured films, r²SCAN's densities of InGaZnO₄, In₂O₃ and Ga₂O₃ were 2.3% off and the peaks of six bond lengths 0.9% (root mean squares), within our bars of 5 and 2%. Ten measured gaps, of eight compositions from In:Ga:Zn 1:0:1 to Ga₂O₃, were compared with the nearest of ours. On average HSE06's were 21% too narrow, which misses our bar of 15%, r²SCAN's 56%, TASK's 25% and those of G₀W₀ on r²SCAN 6%, while HISS's were 8% too wide, DD-PBE0's 9% and DD-RSH-CAM's 34%. A measured gap is an extrapolated onset, which leaves out the tail states that set these. HSE06's changes with composition were off by 18% of the measured changes (0.14 eV), within our bar of 50%. With no bar set, for InGaZnO₄ and Ga₂O₃ the root of DD-PBE0's ε∞ was 3 to 5% under the refractive index at 620 to 980 nm, and that ε∞ with the ions' part was 1 and 10% over the static permittivity. The masses and edges weren't checked.", "network_in_r²SCAN": {"percent_of_atoms_by_their_number_of_bonds": {"In": {"4": 4, "5": 40, "6": 54, "7": 1}, "Ga": {"4": 55, "5": 39, "6": 6}, "Zn": {"3": 4, "4": 63, "5": 31, "6": 2}, "O": {"3": 37, "4": 62, "5": 1}}, "bonds'_quartiles_Å": {"In–O": [2.108, 2.157, 2.23], "Ga–O": [1.846, 1.884, 1.945], "Zn–O": [1.955, 2.01, 2.082]}, "percent_of_linked_polyhedra_that_share": {"a corner": 72, "an edge": 26, "a face": 1}, "radius_of_a_cell's_widest_void_to_the_nuclei_Å": 2.5, "Bragg_strength": 0.19, "percent_of_crystal-like_atoms": 8, "mean_Bader_charges_e": {"In": 1.94, "Ga": 1.94, "Zn": 1.31, "O": -1.29}}, "edge_states_in_HSE06": {"highest_filled": {"atoms_that_it_is_spread_over": 14, "percent_on": {"In": 4, "Ga": 0, "Zn": 7, "O": 88}}, "lowest_empty": {"atoms_that_it_is_spread_over": 157, "percent_on": {"In": 37, "Ga": 5, "Zn": 6, "O": 52}}}, "warnings_on_these_values": ["permittivities: soft_polar_mode (in 6 of 7 cells)"], "values": {"gap, in eV": {"mean": {"r²SCAN": 1.17, "TASK": 2.09, "HSE06": 2.21, "HISS": 3.11, "DD-PBE0": 2.96, "DD-RSH-CAM": 3.7, "G₀W₀ on r²SCAN": 2.52}, "standard_deviation_over_cells": {"r²SCAN": 0.11, "TASK": 0.12, "HSE06": 0.09, "HISS": 0.1, "DD-PBE0": 0.09, "DD-RSH-CAM": 0.07, "G₀W₀ on r²SCAN": 0.1}}, "valence edge against a reference at the O atoms, in eV": {"mean": {"r²SCAN": -10.32, "TASK": -10.83, "HSE06": -11.09, "HISS": -12.1, "DD-PBE0": -11.55, "DD-RSH-CAM": -12.32}, "standard_deviation_over_cells": {"r²SCAN": 0.11, "TASK": 0.12, "HSE06": 0.09, "HISS": 0.1, "DD-PBE0": 0.09, "DD-RSH-CAM": 0.07}}, "conduction edge against a reference at the O atoms, in eV": {"mean": {"r²SCAN": -9.14, "TASK": -8.74, "HSE06": -8.88, "HISS": -9.0, "DD-PBE0": -8.59, "DD-RSH-CAM": -8.62}, "standard_deviation_over_cells": {"r²SCAN": 0.02, "TASK": 0.03, "HSE06": 0.02, "HISS": 0.02, "DD-PBE0": 0.02, "DD-RSH-CAM": 0.03}}, "electron's effective mass, in m₀": {"mean": {"r²SCAN": 0.211, "TASK": 0.263, "HSE06": 0.235}, "standard_deviation_over_cells": {"r²SCAN": 0.004, "TASK": 0.005, "HSE06": 0.004}}, "optical permittivity ε∞": {"mean": {"r²SCAN": 4.29, "DD-PBE0": 3.89}, "standard_deviation_over_cells": {"r²SCAN": 0.05, "DD-PBE0": 0.05}}, "ions' part of the static permittivity": {"median": {"r²SCAN": 10.1}, "standard_deviation_over_cells": {"r²SCAN": 1.2}}, "density, in g/cm³": {"mean": {"r²SCAN": 6.37}, "standard_deviation_over_cells": {"r²SCAN": 0.09}}, "mean In–O bond, in Å": {"mean": {"r²SCAN": 2.181}, "standard_deviation_over_cells": {"r²SCAN": 0.008}}, "mean Ga–O bond, in Å": {"mean": {"r²SCAN": 1.909}, "standard_deviation_over_cells": {"r²SCAN": 0.026}}, "mean Zn–O bond, in Å": {"mean": {"r²SCAN": 2.029}, "standard_deviation_over_cells": {"r²SCAN": 0.017}}, "mean number of bonds of In": {"mean": {"r²SCAN": 5.53}, "standard_deviation_over_cells": {"r²SCAN": 0.1}}, "mean number of bonds of Ga": {"mean": {"r²SCAN": 4.51}, "standard_deviation_over_cells": {"r²SCAN": 0.27}}, "mean number of bonds of Zn": {"mean": {"r²SCAN": 4.32}, "standard_deviation_over_cells": {"r²SCAN": 0.13}}, "mean number of bonds of O": {"mean": {"r²SCAN": 3.64}, "standard_deviation_over_cells": {"r²SCAN": 0.07}}}, "ageing_in_r²SCAN": {"trials": 3095, "of_which_lowered_the_cell": 14, "lower_forms_taken": 9, "each_cell's_fall_in_energy_eV": [0.0, 0.0, 0.16, 0.25, 0.9, 0.0, 0.24], "like_trials_afterwards_at_random_sites": 168, "falls_of_over_0.04_eV_in_those": []}, "note_on_the_runs": "A run of the ageing, or of its test, holds dozens to hundreds of relaxations, of which only the longest gives the steps and atoms below. A figure in a warning there is one run's.", "run_times": ["anneals by molecular dynamics, and relaxations with a learned potential, and not DFT, 7 runs (174 atoms): 132 to 1,214 s each on one shared H100.", "r²SCAN relaxation of the atoms and the volume, in our DFT code, 11 runs (174 atoms): 11 to 19 s each on one H200.", "r²SCAN relaxations that age the cell, in our DFT code, 14 runs (173 to 175 atoms): 241 to 1,219 s each on one H200.", "permittivities by perturbation theory, in r²SCAN and then DD-PBE0, in our DFT code, 7 runs (174 atoms): 185 to 203 s each on one H200.", "single points in r²SCAN, TASK, HSE06, HISS, DD-PBE0, DD-RSH-CAM, with the search for lower states, in our DFT code, 7 runs (174 atoms): 199 to 237 s each on one H200.", "G₀W₀ on r²SCAN, in our DFT code, 7 runs (174 atoms): 42 to 48 s each on one H200.", "effective masses by perturbation theory, in r²SCAN, TASK and HSE06, in our DFT code, 7 runs (174 atoms): 22 to 31 s each on one H200.", "r²SCAN relaxations that test the cell's ageing, in our DFT code, 7 runs (173 atoms): 96 to 116 s each on one H200."]}